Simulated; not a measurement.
{"formula": "Ti2Sn", "space_group": "P6_3/mmc", "property": "electric field gradients and quadrupole couplings", "method": {"name": "r²SCAN", "program": "dft", "known_error": "In our tests on 74 crystals, 83 quadrupole couplings of various elements lay typically 10% from the measured ones, and within 25% four times in five, though small ones can be far off."}, "notes": ["The gradients are for atoms at rest. Vzz is the tensor's principal value of largest size. A coupling is the size of eQVzz/h, for the isotope's tabulated quadrupole moment Q (Stone, IAEA, INDC(NDS)-0833, 2021). A site's number counts its element's sites in the structure's order.", "Spin–orbit coupling is left out, which can move the gradients at and beside Sn. In our tests it moved some heavy elements' by next to nothing, and Bi's in Bi₂Se₃ by over half.", "The remaining notes are on the crystal's structure and ground state.", "A real form can lie above another if it is made at high pressure or temperature. DFT can also misrank two forms, as r²SCAN puts rutile above anatase, and hcp Co above bcc."], "caution": "Some of these results are doubtful; see the notes after them.", "structure": {"cell": {"a": 4.734, "c": 5.626}, "sites": [["Ti", "2a", 0, 0, 0], ["Ti", "2c", "1/3", "2/3", 0.25], ["Sn", "2d", "1/3", "2/3", 0.75]], "relaxed_in": "r²SCAN", "starting_structure": "a measured one from the Crystallography Open Database"}, "values": {"sites": {"Ti1": {"Vzz_1e21_V_per_m2": -0.61, "asymmetry": 0.0, "Vzz_axis": "along c (towards a neighbouring Ti)", "isotope": "49Ti", "quadrupole_coupling_size_MHz": 3.65, "highest_NQR_line_MHz": 0.783}, "Ti2": {"Vzz_1e21_V_per_m2": 4.06, "asymmetry": 0.0, "Vzz_axis": "along c (towards a neighbouring Sn)", "isotope": "49Ti", "quadrupole_coupling_size_MHz": 24.3, "highest_NQR_line_MHz": 5.2}, "Sn": {"Vzz_1e21_V_per_m2": 3.52, "asymmetry": 0.0}}}, "ground_state": {"method": "r²SCAN", "program": "dft", "energy_above_hull_meV_per_atom": 14, "magnetic_order": "none"}, "notes_on_the_results": {"notes": ["At Sn, a coarser mesh of k-points may change the gradient by up to a quarter, or by 0.04 × 10²¹ V/m² where it is small.", "The remaining notes are on the crystal's structure and ground state.", "The crystal lies 14 meV per atom above another structure of this formula, one from Alexandria in space group Pnma."]}, "run_times": {"this_property": ["r²SCAN single point with electric field gradients, 2 runs (6 atoms): 16 s (2,352 k-points) and 22 s (4,335 k-points) on 4 vCPUs (AMD EPYC)."]}}